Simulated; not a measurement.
{"formula": "LaIrZn", "space_group": "Pnma", "property": "relaxed structure and formation energy", "method": {"name": "r²SCAN", "program": "our DFT code", "known_error": "On alloys and other crystals with few anions or none in our tests, it missed measured formation enthalpies by 0.05 eV per atom and volumes by 1.5% on average. Its competing phases and elements may have used any of our builds. Put on one zero, their energies agreed within 0.13 meV per atom in nine of ten, but about one magnetic run in fifty ended in another state."}, "notes": ["A learned potential took the relaxation's first steps, and DFT finished it. No distortion of lower symmetry was looked for, except any that an order of spins or orbitals brings, so the crystal may be unstable against one.", "The values with spin–orbit coupling rest on a further run, with no atom moved. All the others leave it out. In our tests on six compounds, our DFT code and VASP differed by 0.01 eV per atom on average in the coupling's effect on the formation energy.", "The hull is built from a list of measured and predicted phases of these elements, in the same method. Most of those were relaxed by a learned potential and then loosely by DFT, which in a few left the potential's cell as it was.", "In our tests the cohesive energies of 22 transition metals missed by 0.4 eV per atom on average, and a compound carries its elements' errors in proportion.", "The states at the Fermi level are averaged over about 0.1 eV.", "A label such as La1 counts that element's sites, in the structure's order.", "The formation energy is relative to double hcp La, fcc Ir and hcp Zn."], "structure": {"cell": {"a": 7.38, "b": 4.076, "c": 16.532}, "sites": [["La", "4c", 0.0417, 0.25, 0.2183], ["La", "4c", 0.17, 0.25, 0.4403], ["Ir", "4c", 0.2352, 0.25, 0.0666], ["Ir", "4c", 0.2496, 0.25, 0.815], ["Zn", "4c", -0.0015, 0.25, 0.9407], ["Zn", "4c", 0.1333, 0.25, 0.6476]], "relaxed_in": "r²SCAN", "before_relaxation": {"source": "a guess, made by putting other elements into another crystal's structure, and relaxing or resizing it with learned potentials", "space_group": "Pnma", "cell": {"a": 7.445, "b": 4.06, "c": 16.522}, "sites": [["La", "4c", 0.0371, 0.25, 0.2182], ["La", "4c", 0.168, 0.25, 0.4403], ["Ir", "4c", 0.2309, 0.25, 0.0675], ["Ir", "4c", 0.2567, 0.25, 0.817], ["Zn", "4c", 0.0012, 0.25, 0.94], ["Zn", "4c", 0.1363, 0.25, 0.6493]]}}, "values": {"formation_energy_eV_per_atom": -0.681, "energy_above_hull_meV_per_atom": 0, "cohesive_energy_eV_per_atom": 4.86, "band_gap_eV": 0.0, "states_at_fermi_level_per_eV_per_atom": 0.5, "unenhanced_sommerfeld_coefficient_mJ_per_K2_per_mol_of_atoms": 1.17, "density_g_per_cm3": 10.59, "volume_Å3_per_atom": 20.72, "magnetic_order": "none", "formation_energy_with_spin_orbit_eV_per_atom": -0.657, "band_gap_with_spin_orbit_eV": 0.0, "states_at_fermi_level_with_spin_orbit_per_eV_per_atom": 0.5, "dimensions_of_bonding": 3, "is_polar": false, "nearest_neighbours_Å": {"Ir–Zn": 2.62, "La–Ir": 2.89}, "neighbours": {"La1": "5 Ir (1 at 2.89 and 4 at 3.01 Å), 6 Zn (2 at 3.28, 2 at 3.34 and 2 at 3.36 Å) and 4 La (2 at 3.79 and 2 at 3.84 Å)", "La2": "5 Ir (2 at 2.97, 2 at 3.00 and 1 at 3.21 Å), 6 Zn at 3.12 to 3.44 Å and 4 La at 3.79 Å", "Ir1": "5 Zn (2 at 2.62, 2 at 2.67 and 1 at 2.72 Å) and 4 La (1 at 2.89, 2 at 3.00 and 1 at 3.21 Å)", "Ir2": "3 Zn (1 at 2.78 and 2 at 2.90 Å) and 6 La (2 at 2.97 and 4 at 3.01 Å)", "Zn1": "4 Ir (2 at 2.67, 1 at 2.72 and 1 at 2.78 Å), 3 Zn (2 at 2.83 and 1 at 3.07 Å) and 5 La (1 at 3.12, 2 at 3.18 and 2 at 3.34 Å) [distorted cuboctahedron]", "Zn2": "4 Ir (2 at 2.62 and 2 at 2.90 Å), 1 Zn at 3.07 Å and 7 La (2 at 3.28, 4 at 3.36 and 1 at 3.44 Å)"}, "lowest_mixture_of_other_formulas": [{"formula": "La2Ir2Zn", "space_group": "C2/c", "share_of_atoms": 0.556, "formation_energy_eV_per_atom": -0.731, "structure_is_from": "OQMD"}, {"formula": "LaIrZn2", "space_group": "Pnma", "share_of_atoms": 0.444, "formation_energy_eV_per_atom": -0.572, "structure_is_from": "Alexandria"}], "energy_above_that_mixture_meV_per_atom": -21}, "notes_on_the_results": {"notes": ["Another structure of this formula, one built by analogy with a form of CeAuZn, in space group Pnma too but with its atoms arranged differently, lies 8 meV per atom above the crystal.", "The relaxed crystal is itself among the listed phases, one built by analogy with a form of LaRhZn.", "No lower state came from starting with parallel or opposed spins."]}, "run_times": {"relaxation_and_ground_state": ["The learned potential PET-MAD, first guess at the structure, which DFT may not use (24 atoms): 16 s on 4 vCPUs (AMD EPYC).", "Our DFT code, r²SCAN single point (24 atoms, 16 k-points, spin-polarised): 62 s on 4 vCPUs (Intel Xeon).", "Our DFT code, r²SCAN single point, 13 runs: from 13 s (24 atoms, 80 k-points, light settings) to 67 s (24 atoms, 80 k-points, spin-polarised, light settings) on 16 vCPUs (Intel Xeon), summing to 8.8 min.", "Our DFT code, r²SCAN relaxation (24 atoms, 84 k-points, 5 steps): 46 s on 16 vCPUs (Intel Xeon).", "Our DFT code, r²SCAN single point with band energies (24 atoms, 100 k-points, bands at 118 k-points): 46 s on 16 vCPUs (AMD EPYC).", "Our DFT code, r²SCAN single point with density of states (24 atoms, 40 k-points, 320-point k-mesh for the density of states): 47 s on 16 vCPUs (Intel Xeon).", "Our DFT code, r²SCAN+SOC single point with density of states (24 atoms, 40 k-points, 320-point k-mesh for the density of states): 3.3 min on 16 vCPUs (Intel Xeon).", "Together these used 3.9 vCPU-hours."]}}